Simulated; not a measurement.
{"formula": "NiPtZnAl", "space_group": "F-43m", "property": "Bader charges", "method": {"name": "r²SCAN, with Bader's analysis of the density", "program": "our DFT code", "known_error": "In our tests on over 100 crystals, our DFT code's and VASP's mean charges of an element differed by 0.01 e in the median, and by about 0.3 e at most, in perchlorates, where our DFT code's match a calculation with all the electrons."}, "notes": ["A Bader charge is not an oxidation state: in a salt it's usually smaller, and in an alloy it also counts how the atoms share the space.", "Our own script averages the atoms' charges, and gives any maximum of the density on a bond between two like atoms of a non-metal or metalloid to those atoms.", "Electrons between the atoms, as in an electride, count as an atom's unless the density has a maximum there.", "The values leave out spin–orbit coupling."], "structure": {"cell": {"a": 5.936}, "sites": [["Ni", "4a", 0, 0, 0], ["Pt", "4b", 0.5, 0.5, 0.5], ["Zn", "4c", 0.25, 0.25, 0.25], ["Al", "4d", 0.75, 0.75, 0.75]], "relaxed_in": "r²SCAN", "starting_structure": "a calculated one from the Alexandria database"}, "values": {"mean_charges_e": {"Ni": -0.43, "Pt": -2.08, "Zn": 0.48, "Al": 2.03}, "mean_basin_volumes_Å3": {"Ni": 13.4, "Pt": 23.0, "Zn": 10.4, "Al": 5.5}}, "ground_state": {"method": "r²SCAN", "program": "our DFT code", "energy_above_hull_meV_per_atom": 31, "magnetic_order": "none"}, "run_times": {"this_property": ["Our DFT code, r²SCAN single point with Bader charges (4 atoms, 16×16×16 k-mesh): 14 s on 4 vCPUs (AMD EPYC)."]}}